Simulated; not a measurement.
{"formula": "ThNF", "space_group": "R-3m", "property": "point defect", "of": {"defect": "S on F's site"}, "method": {"name": "HSE06 supercell at one k-point, with the atoms held where r²SCAN left them after a search in PBEsol, and corrected for its size", "program": "VASP 6.6.1, with our DFT code for the band gap and the permittivities, and pydefect 0.10.1 for the correction"}, "notes": ["Charges from +1 to −1 were calculated, in a supercell of 66 atoms whose images lie 10.6 Å apart. There, at one mean-value k-point, away from Γ, VASP relaxed eight defect structures with PBEsol, and then, with r²SCAN, the best at each charge that the defect held. A relaxation stops, often at its first step in the second functional, once it is predicted to gain under 4 meV more in the first or 8 meV in the second, and that gain is counted. One that runs out of steps may have up to 50 meV left. The size correction (after Kumagai and Oba) uses a static permittivity of 16 to 20 by axis.", "Only the nearest neighbours are listed, so longer bonds may be left out.", "The remaining notes are on the crystal's structure and ground state.", "The gap in r²SCAN is typically 20 to 30% too narrow, by our tests."], "caution": "Some of these results are doubtful; see the notes after them.", "values": {"host_band_gap_eV": 3.29, "stable_charges": [0, -1], "transition_levels": [{"charges": "0/-1", "above_valence_band_eV": 0.04, "below_conduction_band_eV": 3.24, "kind": "shallow acceptor"}]}, "structure": {"cell": {"a": 4.008, "c": 20.323}, "sites": [["Th", "6c", 0, 0, 0.2387], ["N", "6c", 0, 0, 0.1223], ["F", "6c", 0, 0, 0.3681]], "relaxed_in": "r²SCAN", "starting_structure": "a calculated one from the Materials Project"}, "ground_state": {"method": "r²SCAN", "program": "our DFT code", "energy_above_hull_meV_per_atom": 0, "magnetic_order": "none"}, "notes_on_the_results": {"notes": ["VASP then ran HSE06 on two of the defect's structures and on the perfect cell, with the atoms held. Those are the states that were stable in r²SCAN or might become so, and the hybrid hasn't tested any other charge. The valence-band top is the perfect cell's highest level, moved by r²SCAN's step from its k-point to the true top, and the gap of 3.3 eV is HSE06's by our DFT code. These values leave out spin–orbit coupling, which narrows the ground state's gap by 0.02 eV.", "As the Fermi level rises through the gap, the defect's charge goes from 0 to −1. (0/−1) is shallow: no deeper state of its hole was found, and a hydrogen-like model with a calculated band mass of 1.1 free-electron masses binds it by roughly 0.043 eV. No positive state was found to be stable in the gap.", "Counting from the valence-band top, the study from r²SCAN's energies, in the same gap, has (0/−1) shallow, about 0.043 eV from the valence-band top by a hydrogen-like model.", "At a charge of −1, it has 4 Th at 2.70 Å, 3 F at 2.86 Å and 3 N at 3.04 Å, where F had 4 Th at 2.62 Å, 3 F at 2.71 Å and 3 N at 2.92 Å.", "In HSE06 some of the charge is in a band at a charge of 0, so that state is left out.", "Much of the conduction-band bottom lies on Th, whose 5f levels r²SCAN misplaces, so the defect's levels are less sure than usual.", "These further numbers aren't settled. A state at a charge of 0 isn't counted, since some of the charge is in a band. If it is counted, then by HSE06's own states, at 0 and −1, (0/−1) lies 0.11 eV above the valence-band top. The energy of so spread a hole depends on the cell. At its one k-point, the perfect crystal's highest filled level lies 0.03 eV below the valence-band top, and the hole gains up to 0.13 eV by exchange with itself.", "A shallow level's depth isn't the hybrid's own, since the model takes its mass and permittivity from the study in r²SCAN. HSE06 often makes so wide a gap too narrow, by a few tenths of an eV or, in the widest, by over 2 eV, so levels may lie further from one edge or both than is given, and one just inside the true gap may be missed."], "on_the_method": {"known_error": "Only two deep acceptors' levels were checked, which were 0.06 and 0.13 eV deeper than measured."}}, "run_times": {"this_property": ["Our DFT code, r²SCAN single point (6 atoms, 108 k-points): 3 s on 4 vCPUs (AMD EPYC).", "Our DFT code, HSE06 single point with band energies (6 atoms, 108 k-points, bands at 1 k-point): 15 s on 16 vCPUs (Intel Xeon).", "Our DFT code, r²SCAN single point with band energies (6 atoms, 196 k-points, bands at 4 k-points): 8 s on 4 vCPUs (Intel Xeon).", "Our DFT code, r²SCAN DFPT Γ-point phonons, permittivity and Born charges with their ground state (6 atoms, 196 k-points, further k-points of its own for the field's response): 20 s on 16 vCPUs (Intel Xeon).", "pydefect, finite-size charge corrections, 9 runs: 2 s each on 4 vCPUs, summing to 18 s.", "Its runs, timed or not, include those on the perfect crystal, and the semilocal search for the defect's structures."]}}